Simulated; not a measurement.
{"formula": "Ag5Au", "space_group": "Cmmm", "property": "optical response and colour of a metal", "method": {"name": "r²SCAN", "program": "dft", "known_error": "In our tests on 21 metals, its reflectance near 633 nm missed the measured one by 4 percentage points in the median, but by 19 to 28 in copper, TiN and AuAl₂, and in an earlier test by 38 in VN."}, "notes": ["The spectrum is that of independent particles, without local fields or spin–orbit coupling. The free electrons' damping isn't calculated, but taken as 0.1 eV. The transitions between bands are smeared by 0.1 eV, and their lifetimes, which would smooth peaks and dips, are left out.", "A reflectance is a flat surface's at normal incidence, and the colour is that of its mirror reflection in daylight. They and ε are means over polarisations. The film is free-standing and has that mean ε, and the sunlight is AM1.5G. The sphere is far smaller than the wavelength, and a value for a range is a mean over photon energy. The dip is the lowest clear local minimum from 390 to 750 nm, and its place is only rough.", "r²SCAN puts the filled d bands of Ag too high, so any transitions from them begin too low, in a true metal by some tenths of an eV.", "The lowest plasmon is taken as the first energy at which ε₁ rises through zero with an ε₂ under 2, or under 5 if that zero is sharp."], "values": {"unscreened_plasma_energy_of_free_electrons_eV": 8.48, "polarisation_of_plasmon_and_onset": "none, as they are those of the mean ε", "lowest_plasmon_eV": null, "interband_onset_eV": null, "reflectance_percent": {"450 nm": 88, "550 nm": 95, "633 nm": 96, "650 nm": 96}, "permittivity_at_633_nm": {"ε1": -17, "ε2": 1.7}, "dip_in_reflectance": {"wavelength_nm": 400, "reflectance_percent": 22}, "interband_ε2": {"0.5 eV": 68, "0.75 eV": 14, "1 eV": 5.6, "1.25 eV": 2.8, "1.5 eV": 1.6, "2 eV": 0.67, "3 eV": 1.4, "5 eV": 4.3}, "plasmonic_quality_−ε1/ε2_at_633_nm": 10, "colour_CIELAB": {"L*": 98, "a*": -3, "b*": 8, "C*": 9}, "sunlight_absorbed_by_an_opaque_piece_percent": 10, "daylight_through_a_10_nm_film_percent": 60, "width_of_hyperbolic_range_eV": 0.0, "absorption_of_a_small_sphere_in_water_um2_per_um3": {"400 to 700 nm": 52, "700 to 1350 nm": 0.53}, "mean_interband_ε2_from_800_to_2500_nm": 12}, "structure": {"cell": {"a": 4.117, "b": 12.348, "c": 4.087}, "sites": [["Ag", "2a", 0, 0, 0], ["Ag", "4i", 0, 0.3333, 0], ["Ag", "4j", 0, 0.167, 0.5], ["Au", "2c", 0.5, 0, 0.5]], "relaxed_in": "r²SCAN", "starting_structure": "a calculated one from the Alexandria database"}, "ground_state": {"method": "r²SCAN", "program": "dft", "energy_above_hull_meV_per_atom": 3, "magnetic_order": "none"}, "notes_on_the_results": {"notes": ["The free electrons' plasma energy is 8.48 eV (8.5 along a, 8.4 along b and 8.5 along c). The mean ε₁ first rises through zero at 3.10 eV, but with an ε₂ of 2.6 that is too damped to count as a plasmon. With such a loss a zero counts only if its width is under a fifth of its energy, and this one's width is 0.75 eV. The mean ε has no plasmon up to 20 eV. By axis, the lowest plasmons are: none under 8 eV (a zero at 3.10 eV is too damped) along a, 3.08 eV along b and none under 8 eV (a zero at 3.11 eV is too damped) along c.", "Up to 8 eV, the mean ε₂ of the transitions between bands has a local peak of 5.6 at 3.5 eV. It is already over 1 at 0.3 eV, the lowest energy that is looked at, so no onset is given. But it falls under 1 higher up. Counting only energies below 5 eV, it stays there longest from 1.75 eV, and that stretch ends at 2.95 eV.", "Between 0.5 and 5 eV, a small sphere of it in water absorbs with its most prominent peak at 2.80 eV, where its cross-section for each volume is 395 μm² per μm³ and ε is −3.7 + 0.70i for the polarisation that absorbs most. The sphere's plasmon needs ε₁ near −3.5 and a small ε₂.", "From 6.77 eV to 6.85 eV, ε₁ is negative for one polarisation and positive for another. But to count as hyperbolic it has to be larger in size than ε₂ in both, and no such range is 0.05 eV wide. Within that stretch it comes nearest at 6.81 eV, where ε is −0.02 + 2.4i along a, 0.02 + 2.4i along b and 0.01 + 2.3i along c."]}, "run_times": {"this_property": ["r²SCAN single point with independent-particle optics (6 atoms, 576 k-points, 32 empty bands): 17 min on 4 vCPUs (AMD EPYC)."]}}